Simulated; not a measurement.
{"formula": "K4Y3NpS8", "space_group": "R-3m", "property": "electric field gradients and quadrupole couplings", "method": {"name": "r²SCAN+rVV10", "program": "dft", "known_error": "In our tests on 74 crystals, none a known magnet or with a U, 83 quadrupole couplings lay typically 10% from the measured ones, but small ones can be far off, and in four salts with nearly degenerate d orbitals Fe's Mössbauer splittings were mostly 1.6 to 3 times too large."}, "notes": ["The gradients are for atoms at rest. Vzz is the tensor's principal value of largest size. A coupling is the size of eQVzz/h, for the isotope's tabulated quadrupole moment Q (Stone, IAEA, INDC(NDS)-0833, 2021). A site's number counts its element's sites in the structure's order.", "Spin–orbit coupling is left out, which can move the gradients at and beside Np. In our tests it moved some heavy elements' by next to nothing, and Bi's in Bi₂Se₃ by over half.", "The gradients are those of the magnetic state, whose order, uneven filling of the orbitals or slight distortion can give a site a gradient or an asymmetry that the structure's symmetry forbids. Where it makes a site's atoms differ, the largest is given. An NQR line leaves out the hyperfine field of that order, which would split it.", "The remaining notes are on the crystal's structure and ground state.", "A partly filled 5f shell has several states in r²SCAN, and a calculation can end in one that is up to 0.1 eV per atom above the lowest, with another gap and another ranking of the magnetic orders.", "The ground state's moments on neptunium are the spins alone, without the orbital moments that spin–orbit coupling brings. The real moments on neptunium, and their order, may be quite different, or they may vanish.", "r²SCAN puts the filled 5f levels of neptunium too high and the empty ones too low, so the real gap may be much wider than r²SCAN's.", "With spin–orbit coupling a gap in r²SCAN+rVV10 is usually too narrow, so it needn't be nearer the real one than the gap without.", "r²SCAN+rVV10 can choose the wrong magnetic order, or give one to a crystal that really has none."], "caution": "The crystal's structure or ground state is in some doubt; see the notes after the results.", "values": {"sites": {"K1": {"Vzz_1e21_V_per_m2": -1.97, "asymmetry": 0.0, "Vzz_axis": "along c", "isotope": "39K", "quadrupole_coupling_size_MHz": 2.87, "highest_NQR_line_MHz": 1.44}, "K2": {"Vzz_1e21_V_per_m2": -1.67, "asymmetry": 0.04, "Vzz_axis": "along c", "isotope": "39K", "quadrupole_coupling_size_MHz": 2.43, "highest_NQR_line_MHz": 1.21}, "Y": {"Vzz_1e21_V_per_m2": 2.1, "asymmetry": 0.14}, "Np": {"Vzz_1e21_V_per_m2": null}, "S1": {"Vzz_1e21_V_per_m2": -0.3, "asymmetry": 0.0, "isotope": "33S", "quadrupole_coupling_size_MHz": 0.506, "highest_NQR_line_MHz": 0.253}, "S2": {"Vzz_1e21_V_per_m2": -1.0, "asymmetry": 0.01, "isotope": "33S", "quadrupole_coupling_size_MHz": 1.68, "highest_NQR_line_MHz": 0.839}}}, "structure": {"cell": {"a": 8.116, "c": 21.784}, "sites": [["K", "3a", 0, 0, 0], ["K", "9e", 0.5, 0, 0], ["Y", "9d", 0.5, 0, 0.5], ["Np", "3b", 0, 0, 0.5], ["S", "6c", 0, 0, 0.2347], ["S", "18h", 0.1638, 0.8362, 0.0982]], "relaxed_in": "r²SCAN+rVV10", "starting_structure": "a calculated one from the Alexandria database"}, "ground_state": {"method": "r²SCAN+rVV10", "program": "dft", "energy_above_hull_meV_per_atom": 2, "magnetic_order": "ferromagnetic", "kind_of_order_is_decided_in_this_method": false}, "notes_on_the_results": {"notes": ["In 10²¹ V/m², Vzz comes out as +17.6 (asymmetry 0.00) at Np. That isn't given as a value, since the f shell may be partly filled, and this calculation can't be relied on for which of its orbitals are filled.", "The remaining notes are on the crystal's structure and ground state.", "The magnetic order is undecided, since the lowest states are too close to rank with confidence.", "The gap depends on the order: in r²SCAN+rVV10 and on the same k-points, another state, with opposed spins and no net moment, has a gap that is 0.09 eV wider."]}, "run_times": {"this_property": ["r²SCAN+rVV10 single point with electric field gradients (16 atoms, 256 k-points, spin-polarised): 82 s on 16 vCPUs (Intel Xeon)."]}}